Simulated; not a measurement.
{"formula": "SrAl4O7", "space_group": "C2/c", "property": "point defect", "of": {"defect": "Mg on Al's site", "site": ["Al", "8f", 0.1215, 0.4402, 0.7654]}, "method": {"name": "r²SCAN supercell at one k-point, searched from several starting structures in PBEsol, corrected for its size, and set against HSE06's band edges", "program": "VASP 6.6.1, with our DFT code for the band edges and the permittivity, and pydefect 0.10.1 for the correction", "known_error": "Twenty-four acceptors' levels were 0.26 eV from measured ones on average, and mostly too deep; formation energies were 0.5 eV off for Schottky and Frenkel pairs, nearly all in halides, and a like calculation of neutral oxygen vacancies was 0.8 eV off."}, "notes": ["Charges from +1 to −1 were calculated, in a supercell of 96 atoms whose images lie 10.6 Å apart. There, at one mean-value k-point, away from Γ, VASP relaxed eleven defect structures with PBEsol, and then, with r²SCAN, the best at each charge that the defect held. A relaxation stops, often at its first step in the second functional, once it is predicted to gain under 4 meV more in the first or 8 meV in the second, and that gain is counted. One that runs out of steps may have up to 50 meV left. The size correction (after Kumagai and Oba) uses a static permittivity of 5.8 to 9.1 by axis. Of two sites it is on the one that is lowest at a charge of −1, by 0.37 eV in PBEsol. Its other charges were started only there, and on another site its levels may differ.", "The remaining notes are on the crystal's structure and ground state.", "The gap in r²SCAN is typically 20 to 30% too narrow, by our tests."], "caution": "Some of these results are doubtful; see the notes after them.", "structure": {"cell": {"a": 13.059, "b": 9.03, "c": 5.549, "beta": 106.18}, "sites": [["Sr", "4e", 0, 0.1894, 0.25], ["Al", "8f", 0.1215, 0.4402, 0.7654], ["Al", "8f", 0.1685, 0.0867, 0.7942], ["O", "4e", 0, 0.475, 0.25], ["O", "8f", 0.119, 0.0377, 0.045], ["O", "8f", 0.1249, 0.259, 0.6704], ["O", "8f", 0.1903, 0.445, 0.0971]], "relaxed_in": "r²SCAN", "starting_structure": "a measured one from the Crystallography Open Database"}, "values": {"host_band_gap_eV": 5.55, "stable_charges": [0, -1], "transition_levels": [{"charges": "0/-1", "above_valence_band_eV": 1.27, "below_conduction_band_eV": 4.28}], "formation_energy_with_fermi_level_at_valence_band_top_eV": {"+1": 3.07, "0": 2.19, "-1": 3.46}, "formation_energy_with_fermi_level_in_mid_gap_eV": 0.68, "growth_for_these_energies": {"favours_the_defect": "most", "chemical_potentials_from_elements_at_0_K_eV": {"Mg": -5.1, "Al": -6.64}, "in_equilibrium_with": ["the phases into which the crystal would decompose, in its place", "O₂ gas at 1000 K and 1 bar", "solid SrAl₁₂O₁₉ from the Materials Project", "solid Sr₄Al₁₄O₂₅ from the Materials Project", "solid MgAl₂O₄ from the Materials Project"]}, "unpaired_electrons": {"0": 1, "-1": 0}, "capture_of_a_carrier": {"charge_before": 0, "captures": "electron", "zero_phonon_line_eV": 4.28, "relaxation_energy_eV": 1.4, "mean_phonon_energy_meV": 70, "huang_rhys_factor": 20.1, "classical_barrier_to_nonradiative_capture_eV": 1.47, "emission_peak_if_radiative_eV": 2.88, "emission_width_at_300_K_eV": 0.79}}, "ground_state": {"method": "r²SCAN", "program": "our DFT code", "energy_above_hull_meV_per_atom": 13, "magnetic_order": "none"}, "notes_on_the_results": {"notes": ["Aligned by the mean electrostatic potential, HSE06's valence-band top lies 0.84 eV below r²SCAN's, and its conduction-band bottom 0.23 eV above r²SCAN's, whose gap is 4.48 eV with the supercell's settings. Unless it is said below, a deep level stays put while those edges move, so its depth changes by that edge's shift.", "At a charge of −1, it has 4 O at 1.88 to 1.98 Å, where Al had 4 O at 1.72 to 1.81 Å. At a charge of 0, with one unpaired electron and 63% of the atoms' spin on one O, it has 4 O at 1.86 to 1.98 Å, where Al had 4 O at 1.72 to 1.81 Å.", "These energies put the crystal 13 meV per atom above its competing phases of other formulas, which is within the functional's error, so it is taken as level with them, which narrows the chemical potentials' range or fixes them.", "At a charge of 0 the defect can capture an electron from the conduction-band bottom, which frees 4.28 eV. The atoms then move, by 4.2 amu^½ Å in mass-weighted distance, and give 1.40 eV to phonons, so the emission peaks at 2.88 eV. Of that relaxation, 0.42 eV is the correction for the cell's size, mostly for the ions' polarisation beyond it. The motion and its forces are only those within the cell. By the forces that set off that motion, the phonons' mean energy is 70 meV, and so the Huang–Rhys factor is 20. That makes the band 0.74 eV wide at half its height in the cold, and 0.79 eV at 300 K. The two states' parabolas cross 1.5 eV up, which is the classical barrier to capture without light. Any error in HSE06's gap passes into these energies. Stiff modes rule the phonons' mean energy, so the Huang–Rhys factor is a lower bound. In our tests in GaN, this method's emission peaks were 0.15 to 0.9 eV too low.", "O₂ is taken as no richer than at 1000 K and 1 bar, and all else is at 0 K. With the Fermi level less than 2.09 eV below the conduction-band bottom its energy is below zero, so it would form until it had pushed the Fermi level back.", "Only the nearest neighbours are listed, so longer bonds may be left out. HSE06 often makes so wide a gap too narrow, by a few tenths of an eV or, in the widest, by over 2 eV, so levels may lie further from one edge or both than is given, and one just inside the true gap may be missed. The edges' error also passes into the formation energies of charged states, and of those with a shallow or localised carrier."]}, "run_times": {"this_property": ["Our DFT code, r²SCAN single point (24 atoms, 32 k-points): 7 s on 4 vCPUs (AMD EPYC 9R45).", "Our DFT code, HSE06 single point (24 atoms, 24 k-points): 47 s on 16 vCPUs (AMD EPYC).", "Our DFT code, r²SCAN single point with band energies (24 atoms, 60 k-points, bands at 4 k-points): 12 s on 4 vCPUs (AMD EPYC).", "Our DFT code, r²SCAN DFPT Γ-point phonons, permittivity and Born charges with their ground state (24 atoms, 32 k-points, further k-points of its own for the field's response): 2.1 min on 4 vCPUs (Intel Xeon 6975P-C).", "pydefect, finite-size charge corrections, 12 runs: 2 to 4 s each on 4 vCPUs, summing to 27 s.", "Its runs, timed or not, include those on the perfect crystal, and any on an element, but not those behind its hull of competing phases."]}}